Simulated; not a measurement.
{"material": "amorphous Ni₆₇Si₃₃", "nominal_atomic_percent": {"Ni": 67, "Si": 33}, "how_its_cells_were_made": "The learned potential PET-MAD-S 1.6 cooled 6 melts of about 100 atoms (starting temperature 1600 to 1800 K) at 18 to 19 K/ps, with its pressure corrected to DFT's, to 45% of their starting temperature, and then to 300 K in a few ps. VASP, in r²SCAN at one k-point, without spin, then relaxed each glass's atoms and volume at 0 K. So fast a quench leaves more disorder than a real glass has, and the composition may really crystallise or unmix.", "cell": "Number 5 of 6. One cell's values scatter about the glass's.", "atoms_in_the_cell": {"Ni": 67, "Si": 33}, "structure": {"method": "A learned potential's quench, relaxed in r²SCAN by VASP.", "cubic_cell_side_angstrom": 10.32, "positions_angstrom": {"Ni": [[3.41, 5.23, 9.19], [3.27, 1.43, 10.19], [9.15, 6.96, 3.45], [4.71, 7.06, 5.56], [2.13, 1.99, 2.37], [1.18, 8.05, 0.26], [7.22, 8.26, 2.85], [7.01, 0.5, 2.43], [7.11, 10.04, 8.78], [7.29, 3.76, 9.4], [6.52, 7.95, 7.03], [8.91, 0.25, 0.51], [5.02, 9.99, 0.33], [9.04, 2.63, 3.31], [0.68, 5.93, 4.51], [2.37, 9.2, 6.11], [2.08, 6.29, 6.58], [1.63, 1.43, 5.74], [3.1, 3.72, 0.83], [2.49, 3.72, 6.63], [8.75, 2.98, 0.99], [8.12, 0.75, 4.69], [4.34, 3.33, 2.99], [9.85, 6.59, 9.38], [8.19, 1.8, 7.15], [2.34, 5.27, 2.74], [0.38, 2.41, 7.74], [8.94, 8.11, 7.48], [6.13, 9.45, 4.76], [3.37, 9.74, 8.64], [0.81, 2.85, 10.3], [3.58, 7.78, 10.17], [4.95, 3.17, 5.7], [7.59, 7.66, 9.48], [6.81, 1.5, 0.14], [6.79, 3.12, 2.57], [8.46, 8.49, 5.05], [4.28, 0.7, 2.55], [1.29, 5.47, 0.49], [3.58, 4.97, 4.8], [0.99, 4.74, 8.41], [0.92, 3.44, 4.3], [0.23, 0.83, 3.83], [0.96, 8.5, 4.03], [0.98, 0.34, 9.97], [6.39, 5.27, 6.32], [5.8, 5.89, 8.84], [3.83, 8.9, 4.15], [8.84, 4.12, 7.41], [0.98, 8.56, 7.98], [4.81, 6.64, 3.1], [6.01, 0.93, 6.61], [9.61, 0.19, 8.19], [5.56, 4.61, 0.91], [7.47, 3.29, 5.19], [5.79, 7.28, 0.88], [0.73, 9.68, 1.94], [4.1, 0.8, 5.1], [9.33, 5.38, 1.54], [4.89, 3.22, 9.19], [10.23, 9.97, 5.95], [3.9, 7.45, 7.77], [8.77, 6.04, 5.76], [7.13, 5.77, 2.59], [3.6, 1.65, 7.4], [2.76, 7.86, 2.18], [9.04, 7.96, 1.23]], "Si": [[7.92, 6.08, 7.91], [6.02, 1.62, 4.2], [8.85, 4.74, 3.83], [1.59, 0.46, 7.74], [3.74, 5.92, 1.1], [0.39, 4.58, 6.26], [7.45, 5.73, 0.3], [2.99, 2.71, 4.57], [1.9, 6.79, 8.86], [4.6, 9.29, 6.5], [5.22, 1.02, 8.78], [4.25, 5.22, 7.06], [0.23, 7.65, 5.98], [2.53, 3.11, 8.85], [9.51, 4.4, 9.69], [6.42, 3.18, 7.4], [9.72, 2.21, 5.56], [2.29, 0.11, 3.84], [0.68, 6.94, 2.2], [0.69, 3.84, 2.07], [2.76, 9.74, 0.78], [5.16, 8.93, 2.42], [7.11, 9.26, 0.74], [8.91, 2.0, 9.28], [0.01, 1.48, 1.68], [5.47, 8.34, 9.07], [9.04, 9.59, 3.1], [6.8, 6.99, 4.71], [5.8, 4.67, 4.08], [9.64, 8.85, 9.58], [2.71, 7.0, 4.38], [5.01, 2.35, 1.09], [7.85, 9.91, 6.63]]}}, "density": {"method": "The volume that VASP's r²SCAN gave after the learned potential's quench.", "known_error": "Against 31 measured amorphous metals it was 3% high on average, and its root-mean-square error in a change was 9%.", "g_per_cm3": 7.34}, "resistivity": {"method": "Calculated by the Kubo–Greenwood formula, in r²SCAN without spin, by our plane-wave PAW DFT code, at 500 eV on a shifted 3×3×3 mesh. The formula's delta function is broadened to a half-width of 0.1 eV at 1/e of its height. The conductivity is averaged over the axes. The structure is VASP's relaxed one, with no thermal motion, so the temperature enters only by the Fermi function. Spin–orbit coupling, localisation beyond the cell, and a real sample's impurities, voids and surfaces are left out.", "known_error": "It narrowly missed our bar on 93 measured amorphous metals with under 40% of Mn, Fe and Co. It was about 10% low on average, and the root-mean-square error of the logarithm was 26% (32% among films), against 53% for one constant. By a split made afterwards, the 71 that are based on transition metals give 21% against 28%, with 83% of clearly different pairs in the right order, where our bar is 85%. All ten that measure over 300 µΩ cm came out at 0.4 to 0.7 of that. Only one of the 93 held nitrogen, and none was a boride or phosphide of an early transition metal.", "cautions": ["Some of these results are doubtful; see the notes after them."], "at_300_k_microohm_cm": 138.0, "at_other_broadenings_microohm_cm": {"0.05 eV": 158.0, "0.2 eV": 136.0, "0.4 eV": 153.0}, "notes_on_the_results": {"cautions": ["In this cell, the program found no broadening at which the conductivity is level at 300 K.", "Among the checked alloys that were calculated at 100 to 200 µΩ cm, one constant did as well as this method (22%), so a small difference from another such alloy may not be real."]}}, "density_of_states": {"method": "Our sums over the same levels, in r²SCAN without spin, by our plane-wave PAW DFT code, each broadened by exp(−x²/s²) with s = 0.15 eV, and counting both spins.", "known_error": "It wasn't checked against measurements. A measured Sommerfeld coefficient is larger than the bare one, by the electrons' coupling to vibrations and spins.", "at_the_fermi_level_per_ev_and_atom": 0.47}, "run_times": ["r²SCAN ground state and Kubo–Greenwood sums in our DFT code (100 atoms): 151 s on 16 vCPUs (AMD EPYC)."]}